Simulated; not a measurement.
{"formula": "Rb2KTlBr4", "space_group": "P2/m", "property": "effective masses", "method": {"name": "r²SCAN+rVV10 without spin–orbit coupling or phonons, as the bare bands' conductivity masses, averaged over each edge's carriers at 300 K", "program": "The DFT code and BoltzTraP2 26.3.1"}, "notes": ["A carrier's mass is the harmonic mean over directions.", "The distance to the next band is the least at one k-point, among the states within 0.1 eV of the edge.", "Spin–orbit coupling on its heavy atoms can change the masses markedly.", "Coordinates of k are in the reciprocal axes of the conventional cell.", "The remaining notes are on the crystal's structure and ground state.", "Without spin–orbit coupling, the gap in r²SCAN+rVV10 of a halide of Tl or Pb is typically about 10% too narrow.", "With spin–orbit coupling a gap in r²SCAN+rVV10 is usually too narrow, so it needn't be nearer the real one than the gap without."], "caution": "Some of these results are doubtful; see the notes after them.", "values": {"electron_mass_mₑ": 0.63, "electron_masses_by_direction_mₑ": {"along b": 0.4, "at 9° from the normal to the ab plane": 0.61, "at 9° from a": 1.5}, "electron_density_of_states_mass_mₑ": 0.7, "effective_density_of_conduction_states_at_300_K_per_cm3": 1.5e+19, "conduction_bottom_at": "zone-boundary point k = (0.5, 0, 0)", "distance_to_the_next_conduction_band_eV": 0.76, "hole_mass_mₑ": 3.7, "hole_masses_by_direction_mₑ": {"at 8° from c": 2.6, "along b": 4.2, "at 8° from the normal to the bc plane": 5.4}, "hole_density_of_states_mass_mₑ": 6.8, "effective_density_of_valence_states_at_300_K_per_cm3": 4.5e+20, "valence_top_at": "zone-boundary point k = (0, 0, 0.5)", "distance_to_the_next_valence_band_eV": 0.75}, "structure": {"cell": {"a": 8.201, "b": 4.742, "c": 8.236, "beta": 109.42}, "sites": [["Rb", "1a", 0, 0, 0], ["Rb", "1f", 0, 0.5, 0.5], ["K", "1e", 0.5, 0.5, 0], ["Tl", "1g", 0.5, 0, 0.5], ["Br", "2m", 0.2613, 0, 0.7563], ["Br", "2n", 0.2591, 0.5, 0.25]], "relaxed_in": "r²SCAN+rVV10", "starting_structure": "a calculated one from the Alexandria database"}, "ground_state": {"method": "r²SCAN+rVV10", "program": "dft", "energy_above_hull_meV_per_atom": 13, "magnetic_order": "none"}, "notes_on_the_results": {"on_the_method": {"known_error": "We have no test on bands as narrow as its holes', whose masses depend strongly on the functional, and whose real carriers often hop as small polarons."}}, "run_times": {"this_property": ["r²SCAN+rVV10 single point with band energies (8 atoms, 32 k-points, bands at 52 k-points): 18 s on 4 vCPUs (Intel Xeon).", "r²SCAN+rVV10 single point with band energies, 5 runs (8 atoms, 32 k-points): from 9 s (bands at 280 k-points) to 17 s (bands at 264 k-points) on 16 vCPUs (Intel Xeon), summing to 61 s.", "BoltzTraP2, band interpolation and Boltzmann transport (8 atoms, 2 bands, 682 irreducible k-points): 18 s on 4 vCPUs (AMD EPYC).", "Together these used 19 vCPU-minutes."]}}